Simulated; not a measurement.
{"formula": "Cu2MgSiSe4", "space_group": "I-42m", "property": "Pockels effect", "method": {"name": "r²SCAN perturbation theory for χ⁽²⁾, the Raman tensors, the Born charges and the vibrations at Γ, in a clamped cell at 0 K and at low optical frequency", "program": "The DFT code, with our own scripts for combining those by Veithen, Gonze and Ghosez's formula", "known_error": "In our tests on three crystals whose gaps in r²SCAN are under 1.5 eV, CdSe's r was 0.9 times the measured one, GaAs's 1.4 times, and CuCl's had the wrong sign."}, "notes": ["r is in Voigt's notation, with x, y and z along a, b and c. Symmetry gives the entries that aren't listed, and all change sign in the inverted crystal.", "Each largest value is over all polarisations of the light and directions of the field. The field's sense, which isn't given, is the one that makes r positive, and its parts' signs follow that.", "A field E changes the refractive index n by −n³rE/2.", "Copper's filled 3d levels lie too high in r²SCAN, which often makes the gap far too narrow, so the electrons' response may be several times too large.", "The remaining notes are on the crystal's structure and ground state.", "r²SCAN puts Cu's and Ag's filled d levels too high, so such a compound's gap is typically 0.6 to 1.1 eV too narrow, and can close."], "values": {"largest_r_pm_per_V": 1.66, "largest_n3r_pm_per_V": 32.5, "largest_n3r_over_the_permittivity_along_the_field_pm_per_V": 3.53, "of_the_largest_r": {"light_polarised": "at θ = 50° from z and φ = 45° from x", "field": "at θ = 66° from z and φ = 45° from x", "electrons_part_pm_per_V": 1.43, "ions_part_pm_per_V": 0.24, "clamped_permittivity_along_the_field": 9.21, "vibrations_that_give_most": [{"frequency_cm-1": 194, "part_pm_per_V": 0.83, "kinetic_energy": "64% on Se and 35% on Cu"}, {"frequency_cm-1": 268, "part_pm_per_V": -0.29, "kinetic_energy": "80% on Mg and 20% on Se"}]}, "r_pm_per_V": {"r41": 1.54, "r63": 1.16}, "electrons_parts_pm_per_V": {"r41": 1.23, "r63": 1.36}, "ions_parts_pm_per_V": {"r41": 0.32, "r63": -0.2}, "refractive_indices_for_light_polarised": {"across c": 2.636, "along c": 2.771}}, "structure": {"cell": {"a": 5.681, "c": 10.869}, "sites": [["Cu", "4d", 0, 0.5, 0.25], ["Mg", "2a", 0, 0, 0], ["Si", "2b", 0, 0, 0.5], ["Se", "8i", 0.228, 0.228, 0.3718]], "relaxed_in": "r²SCAN", "starting_structure": "a calculated one from the Open Quantum Materials Database"}, "ground_state": {"method": "r²SCAN", "program": "dft", "energy_above_hull_meV_per_atom": 15, "magnetic_order": "none"}, "notes_on_the_results": {"notes": ["The electrons' response keeps r²SCAN's own gap, which is about 1.2 eV on its k-mesh, though a mesh can miss the band edges. The cell is clamped, as above its acoustic resonances, so the part that a piezoelectric strain adds is left out.", "The product n³r is largest for about the same light and field as r.", "The ratio of n³r to the clamped permittivity along the field is largest for about the same light and field as r."]}, "run_times": {"this_property": ["r²SCAN DFPT Raman tensors and χ⁽²⁾ with their ground state (8 atoms, 4×4×4 k-mesh, 8×8×8 k-mesh for the density and further k-points of its own for the field's response): 8.9 min on 16 vCPUs (Intel Xeon).", "r²SCAN DFPT Γ-point phonons, permittivity and Born charges with their ground state (8 atoms, 147 k-points, further k-points of its own for the field's response): 39 s on 16 vCPUs (AMD EPYC).", "Together these used 2.5 vCPU-hours."]}}